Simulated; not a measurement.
{"material": "monolayer ZrS₃ on Re(0001)", "family": "contacts to monolayer semiconductors", "design": {"channel": "ZrS3", "contact": "Re", "face": null}, "system": "monolayer ZrS₃ on Re(0001)", "channel": "ZrS₃", "contact": "Re", "contact_structure": "hcp", "contact_face": "(0001)", "method": "One unstrained sheet on a slab of the contact, relaxed in r²SCAN+rVV10 by our DFT code, with 0.1 eV of Gaussian smearing, from a structure that the learned potential PET-MAD had chosen and relaxed. The free sheet's HSE06 band edges, with spin–orbit shifts from r²SCAN in VASP, are placed by the electrostatic potential at the sheet's innermost atoms. The values are the cells' weighted mean.", "check_against_measurements": {"summary": "Against published spectra of 18 monolayers on clean conductors (such as those of Bruix et al.), hole barriers were 0.20 eV off (root mean square, and 0.64 at worst), and the change from one channel to another 0.13 eV off, while three monolayer transistors' electron barriers (Xing et al. and Liu et al.) were 0.16 to 0.63 eV under the calculated ones. The change from one contact to another is much less sure: in those spectra it was 0.23 eV off, no better than predicting no change (0.20), and in devices, mostly of thicker flakes that were calculated as one sheet, it was 0.34 eV off against 0.42, a gain that rests on one laboratory's series, with only 5 of 14 large calculated changes measured at half their size or more. One more measured contact gave no result, as its relaxation didn't settle. A later comparison, with one spectrum each of MoSSe, WSSe, PtTe₂, phosphorene, arsenene and PbI₂ (such as that of Sakano et al.), was worse: their hole barriers were 0.38 eV off (0.73 for phosphorene), and a change of channel 0.41 eV, against 0.73 for predicting none. Beyond those, only the dichalcogenides of Mo and W, PtSe₂, InSe and GaSe were compared. The other properties, the metallic compounds and most of the other contacts weren't.", "properties": {"electron barrier": {"bar": "missed, with an error of 0.23 eV in a change of contact in spectra, against 0.20 for predicting no change, though it met the bar in devices and, over all the spectra, for a change of channel", "least_change_taken_as_resolved": "0.45 eV"}, "hole barrier": {"bar": "missed, with an error of 0.23 eV in a change of contact in spectra, against 0.20 for predicting no change, though it met the bar in devices and, over all the spectra, for a change of channel", "least_change_taken_as_resolved": "0.45 eV"}}, "failed": {"a barrier's change between two contacts, against spectra": "an error in a change of 0.23 eV, against a bar of 0.40 and 0.20 for predicting no change, though it beat that against devices"}}, "limits": "This is an ideal, clean and static contact to an undoped sheet, unlike a metal that is evaporated straight onto one. The free sheet's edges are moved rigidly, which leaves out the contact's screening of the gap and the mixing of their states. Barriers read from transistors can be far lower. Only pure Fe, Co and Ni have spin, and no charge density wave is looked for, though a contact's free top layer can relax into one. The sheet can shift one thin slab's work function by up to about 0.3 eV.", "caution": "Some of these results are doubtful; see the notes after them.", "definitions": "The electron barrier is the sheet's conduction edge less the Fermi level, and the hole barrier the Fermi level less its valence edge. The spacing is between the two facing planes of atoms. The work of separation parts the two without letting either relax.", "free_sheet": {"structure": "ZrSe₃ type", "lattice_A": [3.635, 5.155], "ionisation_energy_eV": 6.634, "electron_affinity_eV": 4.61}, "values": {"electron_barrier_eV": 0.094, "hole_barrier_eV": 1.929, "work_function_of_slab_underside_eV": 5.062, "vacuum_level_change_on_adding_sheet_eV": -0.286, "rigid_work_of_separation_J_per_m2": 3.509, "spacing_between_outer_planes_A": 2.025}, "cells": [{"contact_thickness": "4 planes", "contact_strains": [0.0089, -0.0087], "area_A2": 131.15, "weight": 0.5, "values": {"electron_barrier_eV": 0.11, "hole_barrier_eV": 1.914, "work_function_of_slab_underside_eV": 5.079, "vacuum_level_change_on_adding_sheet_eV": -0.296, "rigid_work_of_separation_J_per_m2": 3.45, "spacing_between_outer_planes_A": 2.054}, "largest_force_eV_per_A": 0.027, "structure_from_learned_potential": {"cell_A": [[3.635, 10.31, 0.0], [-10.904, 5.155, 0.0], [0.0, 0.0, 28.651]], "symbols": ["Zr", "Zr", "S", "S", "S", "S", "S", "S", "Zr", "Zr", "S", "S", "S", "S", "S", "S", "Zr", "Zr", "S", "S", "S", "S", "S", "S", "Zr", "Zr", "S", "S", "S", "S", "S", "S", "Zr", "Zr", "S", "S", "S", "S", "S", "S", "Zr", "Zr", "S", "S", "S", "S", "S", "S", "Zr", "Zr", "S", "S", "S", "S", "S", "S", "Re", "Re", "Re", "Re", "Re", "Re", "Re", "Re", "Re", "Re", "Re", "Re", "Re", "Re", "Re", "Re", "Re", "Re", "Re", "Re", "Re", "Re", "Re", "Re", "Re", "Re", "Re", "Re", "Re", "Re", "Re", "Re", "Re", "Re", "Re", "Re", "Re", "Re", "Re", "Re", "Re", "Re", "Re", "Re", "Re", "Re", "Re", "Re", "Re", "Re", "Re", "Re", "Re", "Re", "Re", "Re", "Re", "Re", "Re", "Re", "Re", "Re", "Re", "Re", "Re", "Re", "Re", "Re", "Re", "Re", "Re", "Re", "Re", "Re", "Re", "Re", "Re", "Re", "Re", "Re"], "positions_A": [[-10.086, 16.996, 20.025], [-8.093, 19.479, 17.246], [-10.474, 17.953, 15.379], [-8.251, 18.031, 21.593], [-9.678, 20.658, 15.475], [-8.319, 21.074, 21.528], [-10.076, 19.543, 18.917], [-8.186, 22.091, 18.062], [-10.056, 22.116, 19.858], [-8.195, 24.614, 17.098], [-10.167, 23.65, 15.397], [-8.334, 23.15, 21.533], [-9.268, 26.29, 15.296], [-8.282, 26.285, 21.547], [-10.052, 24.737, 18.902], [-8.23, 27.305, 18.064], [-6.405, 16.977, 20.067], [-4.588, 19.459, 17.235], [-6.414, 18.088, 15.899], [-4.513, 17.972, 21.537], [-6.262, 20.715, 15.784], [-4.613, 21.071, 21.651], [-6.372, 19.552, 19.123], [-4.612, 22.094, 18.278], [-6.439, 22.127, 20.09], [-4.63, 24.619, 17.454], [-6.29, 22.906, 15.597], [-4.608, 23.145, 21.65], [-6.274, 25.667, 15.907], [-4.618, 26.267, 21.6], [-6.54, 24.681, 19.14], [-4.627, 27.275, 18.234], [-2.78, 11.835, 19.919], [-0.861, 14.401, 16.964], [-3.93, 12.843, 15.218], [-1.013, 12.899, 21.524], [-2.936, 15.411, 15.46], [-0.931, 15.893, 21.437], [-2.756, 14.365, 18.828], [-0.939, 16.949, 17.931], [-2.749, 16.911, 19.899], [-1.05, 19.572, 17.117], [-2.29, 18.159, 15.279], [-0.948, 17.969, 21.438], [-2.882, 20.873, 15.928], [-0.908, 21.061, 21.548], [-2.743, 19.479, 19.045], [-1.017, 22.123, 18.125], [-2.778, 22.097, 20.091], [-1.141, 24.662, 17.195], [-3.181, 23.431, 15.651], [-0.92, 23.138, 21.569], [-3.025, 25.962, 15.887], [-0.9, 26.209, 21.537], [-2.751, 24.695, 19.185], [-0.953, 27.224, 18.103], [-5.535, 13.391, 13.599], [-6.387, 10.785, 13.506], [-3.645, 11.254, 13.589], [-0.852, 11.914, 13.576], [-7.337, 8.258, 13.499], [-4.524, 8.799, 13.622], [-1.764, 9.255, 13.592], [0.949, 9.814, 13.531], [-8.186, 5.655, 13.501], [-5.445, 6.173, 13.63], [-2.703, 6.66, 13.596], [0.022, 7.26, 13.449], [2.668, 7.745, 13.751], [-6.301, 3.624, 13.617], [-3.602, 4.129, 13.684], [-0.897, 4.667, 13.535], [1.789, 5.129, 13.498], [-1.812, 2.072, 13.495], [0.903, 2.579, 13.533], [0.034, 0.035, 13.512], [-3.938, 12.887, 11.414], [-4.846, 10.31, 11.414], [-2.12, 10.825, 11.414], [0.606, 11.341, 11.414], [-5.755, 7.732, 11.414], [-3.029, 8.248, 11.414], [-0.303, 8.763, 11.414], [2.423, 9.279, 11.414], [-6.664, 5.155, 11.414], [-3.938, 5.67, 11.414], [-1.212, 6.186, 11.414], [1.514, 6.701, 11.414], [-6.664, 12.372, 11.414], [-4.846, 3.093, 11.414], [-2.12, 3.608, 11.414], [0.606, 4.124, 11.414], [-7.572, 9.794, 11.414], [-0.303, 1.546, 11.414], [-8.481, 7.217, 11.414], [-9.39, 4.639, 11.414], [-5.452, 13.402, 9.12], [-6.361, 10.825, 9.12], [-3.635, 11.341, 9.12], [-0.909, 11.856, 9.12], [-7.269, 8.248, 9.12], [-4.543, 8.763, 9.12], [-1.817, 9.279, 9.12], [0.909, 9.794, 9.12], [-8.178, 5.67, 9.12], [-5.452, 6.186, 9.12], [-2.726, 6.701, 9.12], [0.0, 7.217, 9.12], [2.726, 7.732, 9.12], [-6.361, 3.608, 9.12], [-3.635, 4.124, 9.12], [-0.909, 4.639, 9.12], [1.817, 5.155, 9.12], [-1.817, 2.062, 9.12], [0.909, 2.577, 9.12], [0.0, 0.0, 9.12], [-3.938, 12.887, 7.0], [-4.846, 10.31, 7.0], [-2.12, 10.825, 7.0], [0.606, 11.341, 7.0], [-5.755, 7.732, 7.0], [-3.029, 8.248, 7.0], [-0.303, 8.763, 7.0], [2.423, 9.279, 7.0], [-6.664, 5.155, 7.0], [-3.938, 5.67, 7.0], [-1.212, 6.186, 7.0], [1.514, 6.701, 7.0], [-6.664, 12.372, 7.0], [-4.846, 3.093, 7.0], [-2.12, 3.608, 7.0], [0.606, 4.124, 7.0], [-7.572, 9.794, 7.0], [-0.303, 1.546, 7.0], [-8.481, 7.217, 7.0], [-9.39, 4.639, 7.0]]}, "structure_after_dft": {"cell_A": [[3.635, 10.31, 0.0], [-10.904, 5.155, 0.0], [0.0, 0.0, 28.651]], "symbols": ["Zr", "Zr", "S", "S", "S", "S", "S", "S", "Zr", "Zr", "S", "S", "S", "S", "S", "S", "Zr", "Zr", "S", "S", "S", "S", "S", "S", "Zr", "Zr", "S", "S", "S", "S", "S", "S", "Zr", "Zr", "S", "S", "S", "S", "S", "S", "Zr", "Zr", "S", "S", "S", "S", "S", "S", "Zr", "Zr", "S", "S", "S", "S", "S", "S", "Re", "Re", "Re", "Re", "Re", "Re", "Re", "Re", "Re", "Re", "Re", "Re", "Re", "Re", "Re", "Re", "Re", "Re", "Re", "Re", "Re", "Re", "Re", "Re", "Re", "Re", "Re", "Re", "Re", "Re", "Re", "Re", "Re", "Re", "Re", "Re", "Re", "Re", "Re", "Re", "Re", "Re", "Re", "Re", "Re", "Re", "Re", "Re", "Re", "Re", "Re", "Re", "Re", "Re", "Re", "Re", "Re", "Re", "Re", "Re", "Re", "Re", "Re", "Re", "Re", "Re", "Re", "Re", "Re", "Re", "Re", "Re", "Re", "Re", "Re", "Re", "Re", "Re", "Re", "Re"], "positions_A": [[-10.053, 16.953, 20.007], [-8.14, 19.424, 17.169], [-10.398, 17.961, 15.425], [-8.191, 17.983, 21.559], [-9.707, 20.661, 15.496], [-8.277, 21.02, 21.489], [-10.026, 19.503, 18.978], [-8.183, 22.043, 18.034], [-10.025, 22.09, 19.851], [-8.21, 24.58, 17.006], [-10.136, 23.623, 15.417], [-8.273, 23.095, 21.517], [-9.264, 26.305, 15.303], [-8.238, 26.238, 21.555], [-10.017, 24.698, 18.908], [-8.2, 27.259, 18.081], [-6.365, 16.953, 19.987], [-4.505, 19.459, 17.09], [-6.377, 18.075, 15.924], [-4.49, 17.97, 21.47], [-6.289, 20.779, 15.796], [-4.579, 21.03, 21.584], [-6.334, 19.508, 19.031], [-4.583, 22.054, 18.225], [-6.416, 22.07, 20.02], [-4.648, 24.591, 17.494], [-6.266, 22.954, 15.648], [-4.581, 23.104, 21.576], [-6.251, 25.693, 15.94], [-4.562, 26.221, 21.552], [-6.566, 24.632, 19.134], [-4.617, 27.234, 18.207], [-2.741, 11.795, 19.925], [-0.826, 14.328, 17.027], [-3.952, 12.851, 15.172], [-0.976, 12.851, 21.535], [-2.764, 15.347, 15.58], [-0.903, 15.888, 21.433], [-2.72, 14.338, 18.901], [-0.887, 16.923, 17.946], [-2.707, 16.901, 19.862], [-0.962, 19.602, 17.045], [-2.346, 18.159, 15.345], [-0.92, 17.963, 21.424], [-2.816, 20.961, 15.927], [-0.897, 21.024, 21.516], [-2.708, 19.471, 18.979], [-0.941, 22.116, 18.1], [-2.746, 22.062, 20.017], [-1.027, 24.649, 17.157], [-3.159, 23.506, 15.719], [-0.914, 23.1, 21.545], [-3.01, 25.858, 15.896], [-0.867, 26.208, 21.49], [-2.699, 24.664, 19.155], [-0.902, 27.208, 18.062], [-5.547, 13.402, 13.551], [-6.391, 10.775, 13.499], [-3.663, 11.248, 13.572], [-0.832, 11.925, 13.564], [-7.332, 8.254, 13.496], [-4.544, 8.8, 13.644], [-1.752, 9.25, 13.591], [0.941, 9.816, 13.525], [-8.2, 5.666, 13.501], [-5.472, 6.162, 13.614], [-2.71, 6.638, 13.547], [0.022, 7.252, 13.456], [2.681, 7.746, 13.753], [-6.29, 3.663, 13.589], [-3.604, 4.129, 13.721], [-0.876, 4.657, 13.534], [1.795, 5.129, 13.524], [-1.806, 2.073, 13.488], [0.898, 2.565, 13.528], [0.021, 0.026, 13.494], [-3.938, 12.887, 11.44], [-4.846, 10.31, 11.44], [-2.12, 10.825, 11.44], [0.606, 11.341, 11.44], [-5.755, 7.732, 11.44], [-3.029, 8.248, 11.44], [-0.303, 8.763, 11.44], [2.423, 9.279, 11.44], [-6.664, 5.155, 11.44], [-3.938, 5.67, 11.44], [-1.212, 6.186, 11.44], [1.514, 6.701, 11.44], [-6.664, 12.372, 11.44], [-4.846, 3.093, 11.44], [-2.12, 3.608, 11.44], [0.606, 4.124, 11.44], [-7.572, 9.794, 11.44], [-0.303, 1.546, 11.44], [-8.481, 7.217, 11.44], [-9.39, 4.639, 11.44], [-5.452, 13.402, 9.114], [-6.361, 10.825, 9.114], [-3.635, 11.341, 9.114], [-0.909, 11.856, 9.114], [-7.269, 8.248, 9.114], [-4.543, 8.763, 9.114], [-1.817, 9.279, 9.114], [0.909, 9.794, 9.114], [-8.178, 5.67, 9.114], [-5.452, 6.186, 9.114], [-2.726, 6.701, 9.114], [0.0, 7.217, 9.114], [2.726, 7.732, 9.114], [-6.361, 3.608, 9.114], [-3.635, 4.124, 9.114], [-0.909, 4.639, 9.114], [1.817, 5.155, 9.114], [-1.817, 2.062, 9.114], [0.909, 2.577, 9.114], [0.0, 0.0, 9.114], [-3.938, 12.887, 7.032], [-4.846, 10.31, 7.032], [-2.12, 10.825, 7.032], [0.606, 11.341, 7.032], [-5.755, 7.732, 7.032], [-3.029, 8.248, 7.032], [-0.303, 8.763, 7.032], [2.423, 9.279, 7.032], [-6.664, 5.155, 7.032], [-3.938, 5.67, 7.032], [-1.212, 6.186, 7.032], [1.514, 6.701, 7.032], [-6.664, 12.372, 7.032], [-4.846, 3.093, 7.032], [-2.12, 3.608, 7.032], [0.606, 4.124, 7.032], [-7.572, 9.794, 7.032], [-0.303, 1.546, 7.032], [-8.481, 7.217, 7.032], [-9.39, 4.639, 7.032]]}}, {"contact_thickness": "5 planes", "contact_strains": [0.0089, -0.0087], "area_A2": 131.15, "weight": 0.5, "values": {"electron_barrier_eV": 0.079, "hole_barrier_eV": 1.945, "work_function_of_slab_underside_eV": 5.044, "vacuum_level_change_on_adding_sheet_eV": -0.276, "rigid_work_of_separation_J_per_m2": 3.567, "spacing_between_outer_planes_A": 1.996}, "largest_force_eV_per_A": 0.037, "structure_from_learned_potential": {"cell_A": [[3.635, 10.31, 0.0], [-10.904, 5.155, 0.0], [0.0, 0.0, 30.829]], "symbols": ["Zr", "Zr", "S", "S", "S", "S", "S", "S", "Zr", "Zr", "S", "S", "S", "S", "S", "S", "Zr", "Zr", "S", "S", "S", "S", "S", "S", "Zr", "Zr", "S", "S", "S", "S", "S", "S", "Zr", "Zr", "S", "S", "S", "S", "S", "S", "Zr", "Zr", "S", "S", "S", "S", "S", "S", "Zr", "Zr", "S", "S", "S", "S", "S", "S", "Re", "Re", "Re", "Re", "Re", "Re", "Re", "Re", "Re", "Re", "Re", "Re", "Re", "Re", "Re", "Re", "Re", "Re", "Re", "Re", "Re", "Re", "Re", "Re", "Re", "Re", "Re", "Re", "Re", "Re", "Re", "Re", "Re", "Re", "Re", "Re", "Re", "Re", "Re", "Re", "Re", "Re", "Re", "Re", "Re", "Re", "Re", "Re", "Re", "Re", "Re", "Re", "Re", "Re", "Re", "Re", "Re", "Re", "Re", "Re", "Re", "Re", "Re", "Re", "Re", "Re", "Re", "Re", "Re", "Re", "Re", "Re", "Re", "Re", "Re", "Re", "Re", "Re", "Re", "Re", "Re", "Re", "Re", "Re", "Re", "Re", "Re", "Re", "Re", "Re", "Re", "Re", "Re", "Re", "Re", "Re", "Re", "Re", "Re", "Re"], "positions_A": [[-9.18, 13.327, 22.109], [-7.491, 15.958, 19.328], [-8.639, 14.527, 17.483], [-7.375, 14.395, 23.632], [-9.343, 17.202, 18.124], [-7.406, 17.453, 23.726], [-9.245, 15.878, 21.194], [-7.454, 18.515, 20.316], [-9.259, 18.489, 22.227], [-7.578, 21.068, 19.398], [-9.536, 19.864, 17.916], [-7.421, 19.529, 23.749], [-9.404, 22.45, 18.098], [-7.325, 22.619, 23.746], [-9.206, 21.102, 21.383], [-7.381, 23.626, 20.312], [-5.574, 13.384, 22.048], [-3.691, 15.953, 19.324], [-5.625, 14.912, 17.621], [-3.848, 14.402, 23.719], [-4.745, 17.557, 17.507], [-3.838, 17.534, 23.77], [-5.578, 15.994, 21.103], [-3.777, 18.575, 20.311], [-5.614, 18.546, 22.144], [-3.676, 21.097, 19.211], [-6.651, 19.554, 17.459], [-3.846, 19.613, 23.758], [-5.702, 22.133, 17.673], [-3.72, 22.629, 23.639], [-5.569, 21.078, 21.059], [-3.743, 23.66, 20.144], [-1.931, 8.233, 22.292], [-0.199, 10.658, 19.351], [-1.982, 9.168, 18.107], [-0.04, 9.229, 23.752], [-2.008, 11.92, 17.88], [-0.177, 12.306, 23.787], [-1.929, 10.789, 21.267], [-0.194, 13.356, 20.385], [-1.988, 13.379, 22.224], [-0.151, 15.924, 19.623], [-1.766, 14.685, 17.653], [-0.164, 14.379, 23.8], [-1.778, 17.276, 18.27], [-0.148, 17.525, 23.829], [-2.047, 15.955, 21.35], [-0.154, 18.532, 20.494], [-1.993, 18.567, 22.274], [-0.045, 20.968, 19.405], [-2.326, 19.542, 17.6], [-0.142, 19.598, 23.828], [-1.636, 22.237, 17.701], [-0.209, 22.637, 23.695], [-1.973, 21.11, 21.141], [-0.094, 23.681, 20.218], [-5.424, 13.38, 15.812], [-6.335, 10.847, 15.859], [-3.576, 11.4, 15.999], [-0.91, 11.83, 15.752], [-7.2, 8.307, 15.791], [-4.545, 8.784, 15.726], [-1.829, 9.268, 15.736], [0.823, 9.81, 15.74], [-8.127, 5.667, 15.809], [-5.408, 6.159, 16.029], [-2.706, 6.744, 15.727], [-0.006, 7.2, 15.74], [2.736, 7.718, 15.846], [-6.336, 3.627, 15.651], [-3.642, 4.141, 15.903], [-0.99, 4.641, 15.85], [1.873, 5.173, 15.849], [-1.83, 2.019, 15.734], [0.881, 2.501, 15.826], [0.024, 0.043, 15.858], [-3.938, 12.887, 13.646], [-4.846, 10.31, 13.646], [-2.12, 10.825, 13.646], [0.606, 11.341, 13.646], [-5.755, 7.732, 13.646], [-3.029, 8.248, 13.646], [-0.303, 8.763, 13.646], [2.423, 9.279, 13.646], [-6.664, 5.155, 13.646], [-3.938, 5.67, 13.646], [-1.212, 6.186, 13.646], [1.514, 6.701, 13.646], [-6.664, 12.372, 13.646], [-4.846, 3.093, 13.646], [-2.12, 3.608, 13.646], [0.606, 4.124, 13.646], [-7.572, 9.794, 13.646], [-0.303, 1.546, 13.646], [-8.481, 7.217, 13.646], [-9.39, 4.639, 13.646], [-5.452, 13.402, 11.393], [-6.361, 10.825, 11.393], [-3.635, 11.341, 11.393], [-0.909, 11.856, 11.393], [-7.269, 8.248, 11.393], [-4.543, 8.763, 11.393], [-1.817, 9.279, 11.393], [0.909, 9.794, 11.393], [-8.178, 5.67, 11.393], [-5.452, 6.186, 11.393], [-2.726, 6.701, 11.393], [0.0, 7.217, 11.393], [2.726, 7.732, 11.393], [-6.361, 3.608, 11.393], [-3.635, 4.124, 11.393], [-0.909, 4.639, 11.393], [1.817, 5.155, 11.393], [-1.817, 2.062, 11.393], [0.909, 2.577, 11.393], [0.0, 0.0, 11.393], [-3.938, 12.887, 9.122], [-4.846, 10.31, 9.122], [-2.12, 10.825, 9.122], [0.606, 11.341, 9.122], [-5.755, 7.732, 9.122], [-3.029, 8.248, 9.122], [-0.303, 8.763, 9.122], [2.423, 9.279, 9.122], [-6.664, 5.155, 9.122], [-3.938, 5.67, 9.122], [-1.212, 6.186, 9.122], [1.514, 6.701, 9.122], [-6.664, 12.372, 9.122], [-4.846, 3.093, 9.122], [-2.12, 3.608, 9.122], [0.606, 4.124, 9.122], [-7.572, 9.794, 9.122], [-0.303, 1.546, 9.122], [-8.481, 7.217, 9.122], [-9.39, 4.639, 9.122], [-5.452, 13.402, 7.0], [-6.361, 10.825, 7.0], [-3.635, 11.341, 7.0], [-0.909, 11.856, 7.0], [-7.269, 8.248, 7.0], [-4.543, 8.763, 7.0], [-1.817, 9.279, 7.0], [0.909, 9.794, 7.0], [-8.178, 5.67, 7.0], [-5.452, 6.186, 7.0], [-2.726, 6.701, 7.0], [0.0, 7.217, 7.0], [2.726, 7.732, 7.0], [-6.361, 3.608, 7.0], [-3.635, 4.124, 7.0], [-0.909, 4.639, 7.0], [1.817, 5.155, 7.0], [-1.817, 2.062, 7.0], [0.909, 2.577, 7.0], [0.0, 0.0, 7.0]]}, "structure_after_dft": {"cell_A": [[3.635, 10.31, 0.0], [-10.904, 5.155, 0.0], [0.0, 0.0, 30.829]], "symbols": ["Zr", "Zr", "S", "S", "S", "S", "S", "S", "Zr", "Zr", "S", "S", "S", "S", "S", "S", "Zr", "Zr", "S", "S", "S", "S", "S", "S", "Zr", "Zr", "S", "S", "S", "S", "S", "S", "Zr", "Zr", "S", "S", "S", "S", "S", "S", "Zr", "Zr", "S", "S", "S", "S", "S", "S", "Zr", "Zr", "S", "S", "S", "S", "S", "S", "Re", "Re", "Re", "Re", "Re", "Re", "Re", "Re", "Re", "Re", "Re", "Re", "Re", "Re", "Re", "Re", "Re", "Re", "Re", "Re", "Re", "Re", "Re", "Re", "Re", "Re", "Re", "Re", "Re", "Re", "Re", "Re", "Re", "Re", "Re", "Re", "Re", "Re", "Re", "Re", "Re", "Re", "Re", "Re", "Re", "Re", "Re", "Re", "Re", "Re", "Re", "Re", "Re", "Re", "Re", "Re", "Re", "Re", "Re", "Re", "Re", "Re", "Re", "Re", "Re", "Re", "Re", "Re", "Re", "Re", "Re", "Re", "Re", "Re", "Re", "Re", "Re", "Re", "Re", "Re", "Re", "Re", "Re", "Re", "Re", "Re", "Re", "Re", "Re", "Re", "Re", "Re", "Re", "Re", "Re", "Re", "Re", "Re", "Re", "Re"], "positions_A": [[-9.125, 13.331, 22.075], [-7.386, 15.981, 19.282], [-8.69, 14.516, 17.515], [-7.331, 14.392, 23.623], [-9.248, 17.255, 18.148], [-7.383, 17.449, 23.713], [-9.188, 15.884, 21.155], [-7.368, 18.525, 20.308], [-9.213, 18.48, 22.168], [-7.48, 21.073, 19.362], [-9.507, 19.906, 17.973], [-7.402, 19.524, 23.74], [-9.377, 22.41, 18.117], [-7.277, 22.63, 23.705], [-9.146, 21.095, 21.356], [-7.324, 23.622, 20.276], [-5.526, 13.373, 22.044], [-3.749, 15.927, 19.297], [-5.599, 14.9, 17.62], [-3.784, 14.371, 23.712], [-4.741, 17.562, 17.499], [-3.78, 17.52, 23.784], [-5.552, 15.98, 21.157], [-3.742, 18.552, 20.328], [-5.567, 18.539, 22.164], [-3.618, 21.046, 19.256], [-6.69, 19.551, 17.405], [-3.79, 19.6, 23.77], [-5.543, 22.066, 17.784], [-3.677, 22.627, 23.628], [-5.527, 21.074, 21.111], [-3.674, 23.649, 20.149], [-1.88, 8.228, 22.225], [-0.119, 10.661, 19.252], [-1.921, 9.169, 18.121], [0.003, 9.24, 23.696], [-1.973, 11.977, 17.917], [-0.13, 12.292, 23.734], [-1.884, 10.762, 21.207], [-0.154, 13.342, 20.352], [-1.95, 13.357, 22.174], [-0.149, 15.925, 19.652], [-1.694, 14.668, 17.618], [-0.12, 14.364, 23.748], [-1.806, 17.23, 18.299], [-0.082, 17.5, 23.787], [-2.051, 15.932, 21.356], [-0.13, 18.506, 20.46], [-1.949, 18.547, 22.254], [-0.04, 20.918, 19.326], [-2.257, 19.548, 17.638], [-0.075, 19.574, 23.794], [-1.641, 22.264, 17.707], [-0.151, 22.606, 23.666], [-1.9, 21.088, 21.177], [-0.07, 23.666, 20.196], [-5.409, 13.36, 15.753], [-6.36, 10.862, 15.92], [-3.541, 11.393, 16.106], [-0.9, 11.804, 15.76], [-7.176, 8.297, 15.775], [-4.544, 8.836, 15.707], [-1.834, 9.251, 15.74], [0.827, 9.809, 15.731], [-8.101, 5.657, 15.833], [-5.405, 6.166, 16.013], [-2.731, 6.752, 15.728], [-0.019, 7.196, 15.731], [2.706, 7.706, 15.85], [-6.326, 3.633, 15.631], [-3.624, 4.118, 15.906], [-1.019, 4.656, 15.83], [1.886, 5.199, 15.836], [-1.836, 2.013, 15.748], [0.877, 2.491, 15.816], [0.008, 0.036, 15.894], [-3.938, 12.887, 13.634], [-4.846, 10.31, 13.634], [-2.12, 10.825, 13.634], [0.606, 11.341, 13.634], [-5.755, 7.732, 13.634], [-3.029, 8.248, 13.634], [-0.303, 8.763, 13.634], [2.423, 9.279, 13.634], [-6.664, 5.155, 13.634], [-3.938, 5.67, 13.634], [-1.212, 6.186, 13.634], [1.514, 6.701, 13.634], [-6.664, 12.372, 13.634], [-4.846, 3.093, 13.634], [-2.12, 3.608, 13.634], [0.606, 4.124, 13.634], [-7.572, 9.794, 13.634], [-0.303, 1.546, 13.634], [-8.481, 7.217, 13.634], [-9.39, 4.639, 13.634], [-5.452, 13.402, 11.406], [-6.361, 10.825, 11.406], [-3.635, 11.341, 11.406], [-0.909, 11.856, 11.406], [-7.269, 8.248, 11.406], [-4.543, 8.763, 11.406], [-1.817, 9.279, 11.406], [0.909, 9.794, 11.406], [-8.178, 5.67, 11.406], [-5.452, 6.186, 11.406], [-2.726, 6.701, 11.406], [0.0, 7.217, 11.406], [2.726, 7.732, 11.406], [-6.361, 3.608, 11.406], [-3.635, 4.124, 11.406], [-0.909, 4.639, 11.406], [1.817, 5.155, 11.406], [-1.817, 2.062, 11.406], [0.909, 2.577, 11.406], [0.0, 0.0, 11.406], [-3.938, 12.887, 9.132], [-4.846, 10.31, 9.132], [-2.12, 10.825, 9.132], [0.606, 11.341, 9.132], [-5.755, 7.732, 9.132], [-3.029, 8.248, 9.132], [-0.303, 8.763, 9.132], [2.423, 9.279, 9.132], [-6.664, 5.155, 9.132], [-3.938, 5.67, 9.132], [-1.212, 6.186, 9.132], [1.514, 6.701, 9.132], [-6.664, 12.372, 9.132], [-4.846, 3.093, 9.132], [-2.12, 3.608, 9.132], [0.606, 4.124, 9.132], [-7.572, 9.794, 9.132], [-0.303, 1.546, 9.132], [-8.481, 7.217, 9.132], [-9.39, 4.639, 9.132], [-5.452, 13.402, 7.026], [-6.361, 10.825, 7.026], [-3.635, 11.341, 7.026], [-0.909, 11.856, 7.026], [-7.269, 8.248, 7.026], [-4.543, 8.763, 7.026], [-1.817, 9.279, 7.026], [0.909, 9.794, 7.026], [-8.178, 5.67, 7.026], [-5.452, 6.186, 7.026], [-2.726, 6.701, 7.026], [0.0, 7.217, 7.026], [2.726, 7.732, 7.026], [-6.361, 3.608, 7.026], [-3.635, 4.124, 7.026], [-0.909, 4.639, 7.026], [1.817, 5.155, 7.026], [-1.817, 2.062, 7.026], [0.909, 2.577, 7.026], [0.0, 0.0, 7.026]]}}], "notes_on_the_results": {"notes": ["in the first cell, the atoms of the sheet's lowest plane lie from 1.61 to 2.38 Å over the contact's top plane, and the barriers are means over places that differ by up to 0.13 eV", "in the second cell, the atoms of the sheet's lowest plane lie from 1.59 to 2.48 Å over the contact's top plane, and the barriers are means over places that differ by up to 0.16 eV", "in the slab's own method the sheet's conduction edge lies at −0.12 eV from the Fermi level, so with 0.1 eV of smearing electrons enter that band and hold the Fermi level there; the electron barrier uses HSE06's edge with its spin–orbit shift, which lies at +0.21 eV from that one", "a bond in the sheet has changed by over 10%, so the barriers only say where the free sheet's edges would lie"]}, "run_times": ["starting structure from the learned potential PET-MAD, 2 runs (136 to 156 atoms): 174 to 265 s each on 16 vCPUs (AMD EPYC).", "r²SCAN+rVV10 relaxation in our DFT code, 2 runs (136 to 156 atoms): 873 to 1,334 s each on 60 vCPUs (Intel Xeon).", "r²SCAN+rVV10 single point in our DFT code, 2 runs (136 to 156 atoms): 248 to 261 s each on 60 vCPUs (AMD EPYC, Intel Xeon).", "r²SCAN+rVV10 single points on the whole and its two parts in our DFT code, 2 runs (136 to 156 atoms): 279 to 283 s each on 60 vCPUs (AMD EPYC, Intel Xeon)."]}